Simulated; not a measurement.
{"pair": "Mg–I", "atomic_numbers": [12, 53], "series": ["Short-range repulsion between Mg and another atom", "Short-range repulsion between I and another atom"], "about": "The energy of two neutral atoms as they're pushed together, over that of the separate atoms in the same method. It sets how an ion scatters and slows in plasma etching, sputtering and implantation. Each value is that of the lowest electronic state found with the nuclei at rest. A real collision can be too fast to stay in that state, and can eject electrons, and in a solid the neighbours change the last few eV.", "method": "All-electron calculations in PySCF, spin-unrestricted, with scalar relativity (spin-free X2C), Gaussian nuclei, density fitting and no spin–orbit coupling. The basis is Dyall's uncontracted all-electron triple-zeta one, to which we added even-tempered diffuse functions, and d and f functions in its gaps. It has no counterpoise correction. Of the functionals, r²SCAN is the main one, and only ωB97M-V has a term for dispersion.", "search": "At each distance r²SCAN searched the spins and the numbers of filled σ, π, δ and φ orbitals, in the like double-zeta basis, with real orbitals and the symmetry C2v. It moved one electron at a time, tried the neighbouring distances' configurations and orbitals, and tried opposite spins on the two atoms. The other methods ranked up to twelve of its configurations within 2 eV of its lowest, in that basis. Its own lowest few and each of theirs were then run in the triple-zeta basis, where each method gives its lowest. They all start from r²SCAN's orbitals, so they can miss a state that it puts higher or lacks, as where Hartree–Fock would part the two spins further, or slide into another of the same symmetry. No solution's stability was tested, so one may be a saddle point, and too high. For each free atom, up to eight within 2 eV were run in every method. A d-block atom was also run from every high-spin filling of its s and d orbitals, and of their hybrids. Under about 100 eV, Hartree–Fock then made a like search of its own for the pair, and gives the lower of its two results. MP2 and CCSD(T) weren't run on that search's states.", "correlated_methods": "CCSD(T) is unrestricted MP2 in the triple-zeta basis, plus the difference between CCSD(T) and MP2 in the double-zeta one, without its highest empty orbitals. For the pair it's the lowest over the configurations that are lowest in r²SCAN, ωB97M-V or MP2. A run with an amplitude over 0.6 has broken down, and isn't counted, for the pair or for an atom. CCSD(T) also needs the same Hartree–Fock determinant in both bases. So under 100 eV it isn't given where a jump in the difference between their MP2 correlation energies suggests otherwise, as at about 0.2% of points. MP2 and CCSD(T) correlate the outer 35 of the 65 electrons, and are given only at distances where a gap still lies between those and the rest. In MP2 tests of four heavy pairs that freeze shallow shells, that raised the repulsion by up to 4% at 20 to 110 eV, and by up to 16% at a few eV.", "formulas": "ZBL, Kr–C and Molière aren't calculations of this pair. They're the general screened Coulomb formulas that simulators of sputtering and implantation use, with the last two on Firsov's screening length, as in SDTrimSP's manual (Mutzke et al., report IPP 2019-02).", "numerical_checks": "A sample of 89 pairs was searched again, about twice as widely. Atoms with open d shells are the hardest to search, and there is one such atom in 39 of those pairs, and two in 14. Of the sample's 1845 distances, the second search was over 0.05 eV lower at 5 (at worst by 0.08 eV, for Mg–La at 2.2 Å, or 4% of its energy of 2.11 eV), and the first at 4 (at worst by 0.12 eV, for Br–Zr at 2 Å, or 7.1% of its energy of -1.67 eV). At 24 test geometries of 12 pairs, a much finer grid, exact integrals on the same density, and dropping fewer nearly dependent functions each moved r²SCAN's repulsion by at most 0.004 eV, and at most 0.7%.", "lab_check": "This sort of pair hasn't been checked against measurements, which we have only for pairs of noble gases. Pairs of noble gases missed our check against 26 curves of 14 pairs, which were fitted to the scattering of fast beams between 1954 and 1974, and mostly come from one review (Leonas, Sov. Phys. Usp. 15, 266 (1973)). At the middles of those curves, from 0.4 to 78 eV, r²SCAN's closest approach is off by a mean 5.4% (the mark was 5%, the signed mean is +3.7% and the worst 13%), CCSD(T)'s by 5.4% and the ZBL formula's by 9.7%. In its changes between pairs, of a mean 0.61 Å, r²SCAN is off by 21% (the mark was a third), with the right sign in 219 of the 222 over 0.1 Å.", "free_atoms_in_r²SCAN": {"Mg": {"spin": 0, "highest_filled_level_eV": -4.82}, "I": {"spin": 1, "highest_filled_level_eV": -7.0}}, "energies_eV": [{"distance_Å": 0.2, "r²SCAN": 11143.3, "LDA": 11123.2, "PBE0": 11139.8, "ωB97M-V": 11144.5, "Hartree–Fock": 11158.2, "MP2": 11149.0, "CCSD(T)": 11150.5, "ZBL": 11284.0, "Kr–C": 10966.2, "Molière": 10669.9}, {"distance_Å": 0.25, "r²SCAN": 6876.7, "LDA": 6859.1, "PBE0": 6874.3, "ωB97M-V": 6878.2, "Hartree–Fock": 6891.5, "MP2": 6880.9, "CCSD(T)": 6882.9, "ZBL": 6951.5, "Kr–C": 6799.6, "Molière": 6772.1}, {"distance_Å": 0.3, "r²SCAN": 4581.3, "LDA": 4566.0, "PBE0": 4579.4, "ωB97M-V": 4583.0, "Hartree–Fock": 4595.1, "MP2": 4585.2, "CCSD(T)": 4586.9, "ZBL": 4533.2, "Kr–C": 4462.2, "Molière": 4591.3}, {"distance_Å": 0.35, "r²SCAN": 3192.4, "LDA": 3178.9, "PBE0": 3191.0, "ωB97M-V": 3194.4, "Hartree–Fock": 3206.4, "MP2": 3196.4, "CCSD(T)": 3197.9, "ZBL": 3083.7, "Kr–C": 3048.6, "Molière": 3258.2}, {"distance_Å": 0.4, "r²SCAN": 2260.8, "LDA": 2249.7, "PBE0": 2259.4, "ωB97M-V": 2262.5, "Hartree–Fock": 2271.0, "MP2": 2263.9, "CCSD(T)": 2264.7, "ZBL": 2168.1, "Kr–C": 2147.6, "Molière": 2388.2}, {"distance_Å": 0.45, "r²SCAN": 1635.7, "LDA": 1626.1, "PBE0": 1634.6, "ωB97M-V": 1637.3, "Hartree–Fock": 1644.7, "MP2": 1638.5, "CCSD(T)": 1639.0, "ZBL": 1565.5, "Kr–C": 1550.5, "Molière": 1792.1}, {"distance_Å": 0.5, "r²SCAN": 1214.2, "LDA": 1206.0, "PBE0": 1213.6, "ωB97M-V": 1215.9, "Hartree–Fock": 1222.8, "MP2": 1216.3, "CCSD(T)": 1217.2, "ZBL": 1155.3, "Kr–C": 1142.3, "Molière": 1368.3}, {"distance_Å": 0.6, "r²SCAN": 717.5, "LDA": 710.2, "PBE0": 716.6, "ωB97M-V": 718.3, "Hartree–Fock": 724.8, "MP2": 718.4, "CCSD(T)": 719.2, "ZBL": 662.4, "Kr–C": 651.3, "Molière": 827.5}, {"distance_Å": 0.7, "r²SCAN": 446.5, "LDA": 440.8, "PBE0": 446.0, "ωB97M-V": 447.4, "Hartree–Fock": 453.8, "MP2": 447.2, "CCSD(T)": 448.2, "ZBL": 400.2, "Kr–C": 390.9, "Molière": 517.5}, {"distance_Å": 0.8, "r²SCAN": 276.2, "LDA": 272.1, "PBE0": 275.9, "ωB97M-V": 277.0, "Hartree–Fock": 281.0, "MP2": 276.3, "CCSD(T)": 277.1, "ZBL": 251.2, "Kr–C": 243.9, "Molière": 331.1}, {"distance_Å": 0.9, "r²SCAN": 173.0, "LDA": 170.1, "PBE0": 172.9, "ωB97M-V": 173.8, "Hartree–Fock": 176.2, "MP2": 172.9, "CCSD(T)": 173.5, "ZBL": 162.5, "Kr–C": 156.8, "Molière": 215.3}, {"distance_Å": 1.0, "r²SCAN": 111.9, "LDA": 109.6, "PBE0": 111.8, "ωB97M-V": 112.6, "Hartree–Fock": 114.2, "MP2": 111.6, "CCSD(T)": 112.1, "ZBL": 107.7, "Kr–C": 103.1, "Molière": 141.9}, {"distance_Å": 1.1, "r²SCAN": 74.87, "LDA": 73.11, "PBE0": 74.94, "ωB97M-V": 75.56, "Hartree–Fock": 76.83, "MP2": 74.63, "CCSD(T)": 75.09, "ZBL": 72.86, "Kr–C": 68.96, "Molière": 94.41}, {"distance_Å": 1.2, "r²SCAN": 51.57, "LDA": 50.13, "PBE0": 51.68, "ωB97M-V": 52.21, "Hartree–Fock": 53.31, "MP2": 51.38, "CCSD(T)": 51.81, "ZBL": 50.19, "Kr–C": 46.77, "Molière": 63.36}, {"distance_Å": 1.3, "r²SCAN": 36.1, "LDA": 34.87, "PBE0": 36.21, "ωB97M-V": 36.68, "Hartree–Fock": 37.67, "MP2": 35.93, "CCSD(T)": 36.36, "ZBL": 35.13, "Kr–C": 32.07, "Molière": 42.82}, {"distance_Å": 1.4, "r²SCAN": 25.27, "LDA": 24.19, "PBE0": 25.36, "ωB97M-V": 25.79, "Hartree–Fock": 26.69, "MP2": 25.09, "CCSD(T)": 25.53, "ZBL": 24.96, "Kr–C": 22.17, "Molière": 29.11}, {"distance_Å": 1.5, "r²SCAN": 17.38, "LDA": 16.43, "PBE0": 17.46, "ωB97M-V": 17.86, "Hartree–Fock": 18.66, "MP2": 17.19, "CCSD(T)": 17.64, "ZBL": 17.98, "Kr–C": 15.44, "Molière": 19.89}, {"distance_Å": 1.6, "r²SCAN": 11.54, "LDA": 10.73, "PBE0": 11.62, "ωB97M-V": 12.0, "Hartree–Fock": 12.68, "MP2": 11.35, "CCSD(T)": 11.8, "ZBL": 13.11, "Kr–C": 10.81, "Molière": 13.65}, {"distance_Å": 1.8, "r²SCAN": 4.064, "LDA": 3.512, "PBE0": 4.175, "ωB97M-V": 4.53, "Hartree–Fock": 4.971, "MP2": 3.928, "CCSD(T)": 4.358, "ZBL": 7.215, "Kr–C": 5.374, "Molière": 6.505}, {"distance_Å": 2.0, "r²SCAN": 0.197, "LDA": -0.149, "PBE0": 0.346, "ωB97M-V": 0.692, "Hartree–Fock": 0.949, "MP2": 0.136, "CCSD(T)": 0.539, "ZBL": 4.128, "Kr–C": 2.709, "Molière": 3.138}, {"distance_Å": 2.2, "r²SCAN": -1.634, "LDA": -1.844, "PBE0": -1.46, "ωB97M-V": -1.116, "Hartree–Fock": -0.98, "MP2": -1.628, "CCSD(T)": -1.25, "ZBL": 2.438, "Kr–C": 1.381, "Molière": 1.529}, {"distance_Å": 2.4, "r²SCAN": -2.366, "LDA": -2.497, "PBE0": -2.179, "ωB97M-V": -1.837, "Hartree–Fock": -1.77, "MP2": -2.303, "CCSD(T)": -1.945, "ZBL": 1.477, "Kr–C": 0.71, "Molière": 0.751}], "closest_approach": {"about": "The turning point of a head-on collision with that energy in the centre-of-mass frame, by interpolating each method's energies.", "values": [{"energy_eV": 1, "distance_Å": {"r²SCAN": 1.944, "LDA": 1.92, "PBE0": 1.953, "ωB97M-V": 1.977, "Hartree–Fock": 1.996, "MP2": 1.939, "CCSD(T)": 1.966, "ZBL": 2.562, "Kr–C": 2.297, "Molière": 2.319}, "formulas'_errors_in_%_of_r²SCAN's_distance": {"ZBL": 31.7, "Kr–C": 18.1, "Molière": 19.3}, "of_the_methods_but_Hartree–Fock": {"spread_in_%_of_r²SCAN's_distance": 2.9, "against_ZBL": "all stop the atoms closer together"}}, {"energy_eV": 3, "distance_Å": {"r²SCAN": 1.843, "LDA": 1.821, "PBE0": 1.848, "ωB97M-V": 1.864, "Hartree–Fock": 1.881, "MP2": 1.838, "CCSD(T)": 1.856, "ZBL": 2.12, "Kr–C": 1.97, "Molière": 2.012}, "formulas'_errors_in_%_of_r²SCAN's_distance": {"ZBL": 15.0, "Kr–C": 6.9, "Molière": 9.2}, "of_the_methods_but_Hartree–Fock": {"spread_in_%_of_r²SCAN's_distance": 2.3, "against_ZBL": "all stop the atoms closer together"}}, {"energy_eV": 10, "distance_Å": {"r²SCAN": 1.632, "LDA": 1.615, "PBE0": 1.634, "ωB97M-V": 1.642, "Hartree–Fock": 1.656, "MP2": 1.628, "CCSD(T)": 1.638, "ZBL": 1.689, "Kr–C": 1.622, "Molière": 1.684}, "formulas'_errors_in_%_of_r²SCAN's_distance": {"ZBL": 3.5, "Kr–C": -0.6, "Molière": 3.2}, "of_the_methods_but_Hartree–Fock": {"spread_in_%_of_r²SCAN's_distance": 1.6, "against_ZBL": "all stop the atoms closer together"}}, {"energy_eV": 30, "distance_Å": {"r²SCAN": 1.352, "LDA": 1.341, "PBE0": 1.353, "ωB97M-V": 1.357, "Hartree–Fock": 1.366, "MP2": 1.351, "CCSD(T)": 1.355, "ZBL": 1.346, "Kr–C": 1.318, "Molière": 1.392}, "formulas'_errors_in_%_of_r²SCAN's_distance": {"ZBL": -0.5, "Kr–C": -2.5, "Molière": 3.0}, "of_the_methods_but_Hartree–Fock": {"spread_in_%_of_r²SCAN's_distance": 1.2, "against_ZBL": "they disagree on the sign"}}, {"energy_eV": 100, "distance_Å": {"r²SCAN": 1.027, "LDA": 1.022, "PBE0": 1.027, "ωB97M-V": 1.029, "Hartree–Fock": 1.033, "MP2": 1.027, "CCSD(T)": 1.028, "ZBL": 1.019, "Kr–C": 1.007, "Molière": 1.086}, "formulas'_errors_in_%_of_r²SCAN's_distance": {"ZBL": -0.8, "Kr–C": -1.9, "Molière": 5.7}, "of_the_methods_but_Hartree–Fock": {"spread_in_%_of_r²SCAN's_distance": 0.7, "against_ZBL": "all stop the atoms farther apart"}}, {"energy_eV": 300, "distance_Å": {"r²SCAN": 0.783, "LDA": 0.78, "PBE0": 0.782, "ωB97M-V": 0.783, "Hartree–Fock": 0.786, "MP2": 0.783, "CCSD(T)": 0.783, "ZBL": 0.761, "Kr–C": 0.755, "Molière": 0.823}, "formulas'_errors_in_%_of_r²SCAN's_distance": {"ZBL": -2.8, "Kr–C": -3.5, "Molière": 5.1}, "of_the_methods_but_Hartree–Fock": {"spread_in_%_of_r²SCAN's_distance": 0.5, "against_ZBL": "all stop the atoms farther apart"}}, {"energy_eV": 1000, "distance_Å": {"r²SCAN": 0.535, "LDA": 0.534, "PBE0": 0.535, "ωB97M-V": 0.535, "Hartree–Fock": 0.537, "MP2": 0.536, "CCSD(T)": 0.536, "ZBL": 0.525, "Kr–C": 0.523, "Molière": 0.561}, "formulas'_errors_in_%_of_r²SCAN's_distance": {"ZBL": -1.9, "Kr–C": -2.3, "Molière": 4.9}, "of_the_methods_but_Hartree–Fock": {"spread_in_%_of_r²SCAN's_distance": 0.4, "against_ZBL": "all stop the atoms farther apart"}}, {"energy_eV": 3000, "distance_Å": {"r²SCAN": 0.3588, "LDA": 0.3582, "PBE0": 0.3588, "ωB97M-V": 0.3589, "Hartree–Fock": 0.3595, "MP2": 0.359, "CCSD(T)": 0.3591, "ZBL": 0.3538, "Kr–C": 0.3522, "Molière": 0.3629}, "formulas'_errors_in_%_of_r²SCAN's_distance": {"ZBL": -1.4, "Kr–C": -1.9, "Molière": 1.1}, "of_the_methods_but_Hartree–Fock": {"spread_in_%_of_r²SCAN's_distance": 0.2, "against_ZBL": "all stop the atoms farther apart"}}]}, "momentum_transfer_cross_section": {"about": "The classical scattering integral of 1 − cos θ over the impact area, at that energy in the centre-of-mass frame, by our own quadrature. A calculated curve counts only where it's positive, so the pair's attraction is left out. The nuclear stopping is the energy that the moving atom loses to one at rest, integrated over the impact area, and so is that area times half its loss in a head-on collision. It's for the elements' mean masses, and leaves out electronic stopping.", "values": [{"energy_eV": 100, "area_Å²": {"r²SCAN": 3.99, "LDA": 3.94, "PBE0": 3.99, "ωB97M-V": 4.01, "Hartree–Fock": 4.04, "MP2": 3.98, "CCSD(T)": 3.99, "ZBL": 3.87, "Kr–C": 3.78, "Molière": 4.33}, "formulas'_errors_in_%_of_r²SCAN's_area": {"ZBL": -2.9, "Kr–C": -5.3, "Molière": 8.5}, "nuclear_stopping": {"Mg on I": {"energy_in_the_laboratory_eV": 119, "eV_Å²": {"r²SCAN": 128.0, "ZBL": 124.0}}, "I on Mg": {"energy_in_the_laboratory_eV": 622, "eV_Å²": {"r²SCAN": 670.0, "ZBL": 650.0}}}}, {"energy_eV": 300, "area_Å²": {"r²SCAN": 2.33, "LDA": 2.31, "PBE0": 2.33, "ωB97M-V": 2.33, "Hartree–Fock": 2.35, "MP2": 2.33, "CCSD(T)": 2.33, "ZBL": 2.23, "Kr–C": 2.2, "Molière": 2.59}, "formulas'_errors_in_%_of_r²SCAN's_area": {"ZBL": -4.2, "Kr–C": -5.7, "Molière": 11.4}, "nuclear_stopping": {"Mg on I": {"energy_in_the_laboratory_eV": 357, "eV_Å²": {"r²SCAN": 225.0, "ZBL": 215.0}}, "I on Mg": {"energy_in_the_laboratory_eV": 1866, "eV_Å²": {"r²SCAN": 1170.0, "ZBL": 1120.0}}}}, {"energy_eV": 1000, "area_Å²": {"r²SCAN": 1.18, "LDA": 1.17, "PBE0": 1.18, "ωB97M-V": 1.18, "Hartree–Fock": 1.18, "MP2": 1.18, "CCSD(T)": 1.18, "ZBL": 1.11, "Kr–C": 1.1, "Molière": 1.29}, "formulas'_errors_in_%_of_r²SCAN's_area": {"ZBL": -5.5, "Kr–C": -6.5, "Molière": 10.1}, "nuclear_stopping": {"Mg on I": {"energy_in_the_laboratory_eV": 1192, "eV_Å²": {"r²SCAN": 378.0, "ZBL": 357.0}}, "I on Mg": {"energy_in_the_laboratory_eV": 6221, "eV_Å²": {"r²SCAN": 1970.0, "ZBL": 1870.0}}}}, {"energy_eV": 3000, "area_Å²": {"r²SCAN": 0.55, "LDA": 0.548, "PBE0": 0.55, "ωB97M-V": 0.55, "Hartree–Fock": 0.552, "MP2": 0.551, "CCSD(T)": 0.551, "ZBL": 0.531, "Kr–C": 0.527, "Molière": 0.586}, "formulas'_errors_in_%_of_r²SCAN's_area": {"ZBL": -3.5, "Kr–C": -4.1, "Molière": 6.6}, "nuclear_stopping": {"Mg on I": {"energy_in_the_laboratory_eV": 3575, "eV_Å²": {"r²SCAN": 531.0, "ZBL": 512.0}}, "I on Mg": {"energy_in_the_laboratory_eV": 18664, "eV_Å²": {"r²SCAN": 2770.0, "ZBL": 2670.0}}}}]}, "electronic_states": {"about": "In r²SCAN. The screening is the energy as a share of the bare nuclei's repulsion. The spin is the excess of electrons with one spin over those with the other, or 2S. Where S² is well over S(S + 1), the determinant mixes several spin states, and its spin needn't be the true ground state's. Other methods' spins are given where their lowest configuration's differs. A dipole is positive if the second atom's end is. The next configuration's energy is over the lowest's, and is given only where one that was run lies within 1 eV. It has to differ in its numbers of σ, π, δ or φ electrons, or of doubly filled orbitals.", "values": [{"distance_Å": 0.2, "screening": 0.243, "electrons": "25 σ, 28 π, 12 δ", "spin": 1, "S²": 0.75, "highest_filled_level_eV": -3.0, "dipole_D": 3.26, "starts_tried": 6}, {"distance_Å": 0.25, "screening": 0.188, "electrons": "25 σ, 28 π, 12 δ", "spin": 1, "S²": 0.75, "highest_filled_level_eV": -3.97, "dipole_D": 1.34, "starts_tried": 7}, {"distance_Å": 0.3, "screening": 0.15, "electrons": "26 σ, 28 π, 11 δ", "spin": 1, "S²": 0.75, "highest_filled_level_eV": -4.85, "dipole_D": 0.51, "starts_tried": 13}, {"distance_Å": 0.35, "screening": 0.122, "electrons": "26 σ, 28 π, 11 δ", "spin": 1, "S²": 0.75, "highest_filled_level_eV": -1.29, "dipole_D": -0.39, "starts_tried": 17}, {"distance_Å": 0.4, "screening": 0.0987, "electrons": "26 σ, 29 π, 10 δ", "spin": 3, "S²": 3.76, "highest_filled_level_eV": -1.77, "dipole_D": -2.19, "next_configuration_eV": 0.41, "starts_tried": 28}, {"distance_Å": 0.45, "screening": 0.0804, "electrons": "26 σ, 29 π, 10 δ", "spin": 3, "S²": 3.76, "highest_filled_level_eV": -2.08, "dipole_D": -1.59, "starts_tried": 23}, {"distance_Å": 0.5, "screening": 0.0663, "electrons": "27 σ, 29 π, 9 δ", "spin": 3, "S²": 3.77, "highest_filled_level_eV": -2.58, "dipole_D": -0.57, "spin_in_other_methods": {"LDA": 1, "MP2": 1, "CCSD(T)": 1}, "next_configuration_eV": 0.35, "starts_tried": 21}, {"distance_Å": 0.6, "screening": 0.047, "electrons": "29 σ, 28 π, 8 δ", "spin": 1, "S²": 0.76, "highest_filled_level_eV": -3.26, "dipole_D": 3.43, "next_configuration_eV": 0.57, "starts_tried": 18}, {"distance_Å": 0.7, "screening": 0.0341, "electrons": "29 σ, 28 π, 8 δ", "spin": 1, "S²": 0.75, "highest_filled_level_eV": -2.46, "dipole_D": 3.11, "starts_tried": 10}, {"distance_Å": 0.8, "screening": 0.0241, "electrons": "29 σ, 28 π, 8 δ", "spin": 1, "S²": 0.75, "highest_filled_level_eV": -2.52, "dipole_D": 3.38, "starts_tried": 8}, {"distance_Å": 0.9, "screening": 0.017, "electrons": "29 σ, 28 π, 8 δ", "spin": 1, "S²": 0.75, "highest_filled_level_eV": -2.73, "dipole_D": 2.94, "starts_tried": 8}, {"distance_Å": 1.0, "screening": 0.0122, "electrons": "29 σ, 28 π, 8 δ", "spin": 1, "S²": 0.75, "highest_filled_level_eV": -2.85, "dipole_D": 2.55, "starts_tried": 8}, {"distance_Å": 1.1, "screening": 0.00899, "electrons": "29 σ, 28 π, 8 δ", "spin": 1, "S²": 0.75, "highest_filled_level_eV": -2.96, "dipole_D": 2.21, "starts_tried": 8}, {"distance_Å": 1.2, "screening": 0.00676, "electrons": "29 σ, 28 π, 8 δ", "spin": 1, "S²": 0.75, "highest_filled_level_eV": -3.09, "dipole_D": 1.86, "starts_tried": 6}, {"distance_Å": 1.3, "screening": 0.00512, "electrons": "29 σ, 28 π, 8 δ", "spin": 1, "S²": 0.75, "highest_filled_level_eV": -3.26, "dipole_D": 1.47, "starts_tried": 6}, {"distance_Å": 1.4, "screening": 0.00386, "electrons": "29 σ, 28 π, 8 δ", "spin": 1, "S²": 0.75, "highest_filled_level_eV": -3.45, "dipole_D": 1.07, "starts_tried": 6}, {"distance_Å": 1.5, "screening": 0.00285, "electrons": "29 σ, 28 π, 8 δ", "spin": 1, "S²": 0.75, "highest_filled_level_eV": -3.64, "dipole_D": 0.7, "starts_tried": 6}, {"distance_Å": 1.6, "screening": 0.00202, "electrons": "29 σ, 28 π, 8 δ", "spin": 1, "S²": 0.75, "highest_filled_level_eV": -3.81, "dipole_D": 0.38, "starts_tried": 6}, {"distance_Å": 1.8, "screening": 0.000799, "electrons": "29 σ, 28 π, 8 δ", "spin": 1, "S²": 0.75, "highest_filled_level_eV": -4.08, "dipole_D": -0.18, "starts_tried": 6}, {"distance_Å": 2.0, "screening": 4.31e-05, "electrons": "29 σ, 28 π, 8 δ", "spin": 1, "S²": 0.75, "highest_filled_level_eV": -4.32, "dipole_D": -0.79, "starts_tried": 6}, {"distance_Å": 2.2, "screening": -0.000392, "electrons": "29 σ, 28 π, 8 δ", "spin": 1, "S²": 0.75, "highest_filled_level_eV": -4.57, "dipole_D": -1.54, "starts_tried": 6}, {"distance_Å": 2.4, "screening": -0.00062, "electrons": "29 σ, 28 π, 8 δ", "spin": 1, "S²": 0.75, "highest_filled_level_eV": -4.83, "dipole_D": -2.41, "starts_tried": 7}]}, "convergence_with_the_basis": [{"distance_Å": 0.35, "r²SCAN_eV": {"double_zeta": 3228.6, "triple_zeta": 3192.4, "quadruple_zeta": 3185.2}, "triple_over_quadruple_in_%": 0.2}, {"distance_Å": 0.8, "r²SCAN_eV": {"double_zeta": 278.6, "triple_zeta": 276.2, "quadruple_zeta": 275.9}, "triple_over_quadruple_in_%": 0.1}, {"distance_Å": 1.4, "r²SCAN_eV": {"double_zeta": 25.47, "triple_zeta": 25.27, "quadruple_zeta": 25.22}, "triple_over_quadruple_in_%": 0.2}, {"distance_Å": 1.8, "r²SCAN_eV": {"double_zeta": 4.086, "triple_zeta": 4.064, "quadruple_zeta": 4.058}, "triple_over_quadruple_in_%": 0.2}], "against_VASP": {"about": "How close VASP's PAW files can come. These are other runs than those above: r²SCAN without spin and with Fermi smearing of 0.3 eV, for the pair and its atoms, so that both codes treat spin and occupations alike. The values are free energies. VASP had its PBE-made files, a cubic box of 11 Å and the stated cutoff. Its error is against PySCF with all electrons, and includes those of its frozen cores, its overlapping spheres, its cutoff and its box, and that of PySCF's basis. The box's reached 3.5% in tests with Cs, at 3 eV. VASP's error is given as a percentage only where the all-electron repulsion is over 3 eV. A null is a run that didn't converge or finish, as VASP's may not where its spheres overlap far.", "values": [{"distance_Å": 0.8, "all_electrons_eV": 276.6, "VASP_eV": {"Mg and I at 400 eV": 103.4, "Mg_pv and I at 500 eV": 118.8, "Mg_sv_GW and I_sv_GW at 900 eV": 282.8}, "error_in_%": {"Mg and I at 400 eV": -62.6, "Mg_pv and I at 500 eV": -57.0, "Mg_sv_GW and I_sv_GW at 900 eV": 2.3}}, {"distance_Å": 0.9, "all_electrons_eV": 173.5, "VASP_eV": {"Mg and I at 400 eV": 83.4, "Mg_pv and I at 500 eV": 80.8, "Mg_sv_GW and I_sv_GW at 900 eV": 173.9}, "error_in_%": {"Mg and I at 400 eV": -51.9, "Mg_pv and I at 500 eV": -53.4, "Mg_sv_GW and I_sv_GW at 900 eV": 0.2}}, {"distance_Å": 1.0, "all_electrons_eV": 112.3, "VASP_eV": {"Mg and I at 400 eV": 67.64, "Mg_pv and I at 500 eV": 60.15, "Mg_sv_GW and I_sv_GW at 900 eV": 113.5}, "error_in_%": {"Mg and I at 400 eV": -39.8, "Mg_pv and I at 500 eV": -46.4, "Mg_sv_GW and I_sv_GW at 900 eV": 1.0}}, {"distance_Å": 1.1, "all_electrons_eV": 75.29, "VASP_eV": {"Mg and I at 400 eV": 54.89, "Mg_pv and I at 500 eV": 48.09, "Mg_sv_GW and I_sv_GW at 900 eV": 77.03}, "error_in_%": {"Mg and I at 400 eV": -27.1, "Mg_pv and I at 500 eV": -36.1, "Mg_sv_GW and I_sv_GW at 900 eV": 2.3}}, {"distance_Å": 1.2, "all_electrons_eV": 51.99, "VASP_eV": {"Mg and I at 400 eV": 43.8, "Mg_pv and I at 500 eV": 39.37, "Mg_sv_GW and I_sv_GW at 900 eV": 53.18}, "error_in_%": {"Mg and I at 400 eV": -15.8, "Mg_pv and I at 500 eV": -24.3, "Mg_sv_GW and I_sv_GW at 900 eV": 2.3}}, {"distance_Å": 1.3, "all_electrons_eV": 36.51, "VASP_eV": {"Mg and I at 400 eV": 33.77, "Mg_pv and I at 500 eV": 31.6, "Mg_sv_GW and I_sv_GW at 900 eV": 37.01}, "error_in_%": {"Mg and I at 400 eV": -7.5, "Mg_pv and I at 500 eV": -13.5, "Mg_sv_GW and I_sv_GW at 900 eV": 1.4}}, {"distance_Å": 1.4, "all_electrons_eV": 25.68, "VASP_eV": {"Mg and I at 400 eV": 24.96, "Mg_pv and I at 500 eV": 24.23, "Mg_sv_GW and I_sv_GW at 900 eV": 25.84}, "error_in_%": {"Mg and I at 400 eV": -2.8, "Mg_pv and I at 500 eV": -5.6, "Mg_sv_GW and I_sv_GW at 900 eV": 0.6}}, {"distance_Å": 1.5, "all_electrons_eV": 17.8, "VASP_eV": {"Mg and I at 400 eV": 17.67, "Mg_pv and I at 500 eV": 17.58, "Mg_sv_GW and I_sv_GW at 900 eV": 17.85}, "error_in_%": {"Mg and I at 400 eV": -0.7, "Mg_pv and I at 500 eV": -1.2, "Mg_sv_GW and I_sv_GW at 900 eV": 0.3}}, {"distance_Å": 1.6, "all_electrons_eV": 11.97, "VASP_eV": {"Mg and I at 400 eV": 11.96, "Mg_pv and I at 500 eV": 12.03, "Mg_sv_GW and I_sv_GW at 900 eV": 11.99}, "error_in_%": {"Mg and I at 400 eV": 0.0, "Mg_pv and I at 500 eV": 0.5, "Mg_sv_GW and I_sv_GW at 900 eV": 0.2}}, {"distance_Å": 1.8, "all_electrons_eV": 4.513, "VASP_eV": {"Mg and I at 400 eV": 4.518, "Mg_pv and I at 500 eV": 4.549, "Mg_sv_GW and I_sv_GW at 900 eV": 4.513}, "error_in_%": {"Mg and I at 400 eV": 0.1, "Mg_pv and I at 500 eV": 0.8, "Mg_sv_GW and I_sv_GW at 900 eV": 0.0}}, {"distance_Å": 2.0, "all_electrons_eV": 0.659, "VASP_eV": {"Mg and I at 400 eV": 0.655, "Mg_pv and I at 500 eV": 0.678, "Mg_sv_GW and I_sv_GW at 900 eV": 0.657}}]}, "run_times": ["a free atom's levels in PySCF, in r²SCAN and then Hartree–Fock, to choose its frozen core, 2 runs (1 atoms): 2 to 10 s each on 16 vCPUs (AMD EPYC).", "all-electron runs of a free atom in PySCF: a search of its configurations in r²SCAN, and then LDA, PBE0, ωB97M-V, Hartree–Fock, MP2 and CCSD(T), 2 runs (1 atoms): 10 to 36 s each on 16 vCPUs (AMD EPYC, Intel Xeon).", "all-electron runs of the pair at each distance in PySCF: a search of its configurations in r²SCAN, and then LDA, PBE0, ωB97M-V, Hartree–Fock, MP2 and CCSD(T) (2 atoms): 2,830 s on 32 vCPUs (AMD EPYC).", "a search of the pair's configurations, in all-electron Hartree–Fock in PySCF (2 atoms): 176 s on 16 vCPUs (AMD EPYC).", "all-electron r²SCAN single points without spin in PySCF, of the pair and its atoms (2 atoms): 78 s on 16 vCPUs (AMD EPYC)."]}